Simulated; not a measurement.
{"formula": "ScRhSi3", "space_group": "Cmmm", "property": "orbital make-up of the electronic states", "method": {"name": "r²SCAN, with Löwdin's projections of the states", "program": "our DFT code", "known_error": "In our tests on 61 crystals, our DFT code and VASP agreed within 0.05 eV on a centre and 1 point on a share nine times in ten, but another choice of orbitals often changes a share by 10 to 60% of itself, and typically moves a centre by 0.1 eV, or by 0.3 for an early metal's d and 0.7 for a metal's p."}, "notes": ["Our DFT code projects the states on free atoms' orbitals, made orthogonal by Löwdin's method, and our own script averages over energy, so counts and shares are approximate.", "A shell's centre is the mean energy of the middle 80% of its filled states, over all its element's atoms, and its marks are the means around their 10% and 90% points. Its count includes its share of the bonds, so a formally empty shell has one too.", "Energies are from the Fermi level, and states are counted down to −12 eV, or −17 for Sc 3d and Si 3p. A shell may have gaps between its marks, so its centre is a mean and needn't be a level. Weight in a distant band can pull a mark far out, and the centre too.", "Densities of states are of both spins, and are converged to about 5%, except beside narrow peaks and in dips. Those at the Fermi level are averaged over about 0.1 eV, so beside a steep edge they take in its tail.", "The rest of the states lies in shells that aren't named, such as most elements' outer s, or in no orbital, as between the atoms. Most metals' empty p shells aren't projected on, so their neighbours' counts and shares take in part of that weight.", "The d shell of Sc is wide enough to take in part of the neighbours' states, so its weight in the filled states and at the Fermi level can be too high."], "structure": {"cell": {"a": 3.936, "b": 21.507, "c": 3.898}, "sites": [["Sc", "4i", 0, 0.1726, 0], ["Rh", "4j", 0, 0.3874, 0.5], ["Si", "4i", 0, 0.4459, 0], ["Si", "4j", 0, 0.0544, 0.5], ["Si", "4j", 0, 0.2807, 0.5]], "relaxed_in": "r²SCAN", "starting_structure": "a calculated one from the Alexandria database"}, "values": {"filled_shells": {"Sc 3d": {"electrons_per_atom": 1.8, "centre_eV": -2.0, "lower_mark_eV": -6.5, "upper_mark_eV": -0.3}, "Rh 4d": {"electrons_per_atom": 8.5, "centre_eV": -3.7, "lower_mark_eV": -6.0, "upper_mark_eV": -1.3}, "Si 3p": {"electrons_per_atom": 2.8, "centre_eV": -3.89, "lower_mark_eV": -8.3, "upper_mark_eV": -0.8}}, "states_at_the_fermi_level_per_eV_per_atom": 0.39, "mean_states_per_eV_per_atom_in_ranges_from_the_fermi_level": {"−1.5 to 0 eV": 0.49, "−0.3 to 0 eV": 0.44, "0 to 0.3 eV": 0.38, "0 to 1.5 eV": 0.27}, "shares_at_the_fermi_level_percent": {"Sc 3d": 36, "Si 3p": 36, "Rh 4d": 18, "the rest": 10}, "states_at_the_fermi_level_per_eV_per_atom_of_its_element": {"Sc 3d": 0.71, "Rh 4d": 0.35, "Si 3p": 0.23}}, "ground_state": {"method": "r²SCAN", "program": "our DFT code", "energy_above_hull_meV_per_atom": 83, "magnetic_order": "none"}, "notes_on_the_results": {"notes": ["Within 1.5 eV of the Fermi level the density of states, per eV and atom and averaged over about 0.1 eV, is highest (0.58) at −0.40 eV. Within 1.5 eV of the Fermi level it is lowest (0.20) at +1.10 eV."]}, "run_times": {"this_property": ["Our DFT code, r²SCAN single point with density of states (10 atoms, 9×9×9 k-mesh, 17×17×17 k-mesh for the density of states): 35 s on 16 vCPUs (AMD EPYC)."]}}